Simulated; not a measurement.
{"formula": "WMoTe3Se", "space_group": "P-6m2", "property": "large polarons", "method": {"name": "r²SCAN+rVV10, by Fröhlich's model and Feynman's solution of it, from the band masses, the Born charges and the vibrations at Γ, with the response to a field in r²SCAN", "program": "dft", "known_error": "In our tests on six simple semiconductors and halides, the electrons' coupling lay within 20% of the value that follows from measurements in five (listed by Devreese, arXiv:cond-mat/0004497) and was half of it in CuCl (whose measured phonon we took from memory), and holes, edges of d or f bands and compounds of Pb, Bi or Po weren't tested."}, "notes": ["Spin–orbit coupling is left out. Where an edge is made of the levels of W or Te or Se, other than s levels, it can change that carrier's mass severalfold, and the other values change with the mass.", "Masses are in electron masses, at the polar phonons' energy from each band edge, and α is the Fröhlich coupling. The model leaves out short-range forces, which can trap a carrier whatever its α.", "The remaining notes are on the crystal's structure and ground state.", "The ground state's two gaps alone don't show whether spin–orbit coupling has inverted the bands.", "With spin–orbit coupling a gap in r²SCAN+rVV10 is usually too narrow, unless the bands are inverted, so it needn't be nearer the real one than the gap without."], "caution": "Some of these results are doubtful; see the notes after them.", "structure": {"cell": {"a": 3.474, "c": 27.927}, "sites": [["W", "1a", 0, 0, 0], ["W", "1b", 0, 0, 0.5], ["Mo", "2h", "1/3", "2/3", 0.2433], ["Te", "2g", 0, 0, 0.1782], ["Te", "2g", 0, 0, 0.3085], ["Te", "2h", "1/3", "2/3", 0.4346], ["Se", "2h", "1/3", "2/3", 0.0576]], "relaxed_in": "r²SCAN+rVV10", "starting_structure": "a calculated one from the Alexandria database"}, "values": {"electron_frohlich_coupling": null, "electron_polaron_binding_meV": null, "electron_polaron_mass_m_e": null, "hole_frohlich_coupling": 0.069, "hole_polaron_binding_meV": 2.1, "hole_polaron_mass_m_e": 0.78, "mean_longitudinal_polar_phonon_meV": 30}, "ground_state": {"method": "r²SCAN+rVV10", "program": "dft", "energy_above_hull_meV_per_atom": 34, "magnetic_order": "none"}, "notes_on_the_results": {"notes": ["ε∞ is 14.47 and ε₀ is 15.3, and 1/ε∞ − 1/ε₀, as a mean over directions, is 0.00343. The longitudinal polar modes that screen most lie between 25 and 31 meV.", "Electrons, at K: by our interpolation, one of their bands is flat, or curves the other way, in some direction, so no mass is given, and the model isn't applied.", "Holes, at K: the conductivity mass is 0.76, and α uses ⟨√m⟩² = 0.95. Summed over the polar modes, α is 0.07, and with a mean phonon of 30 meV the length √(ħ/2mω) is 11.6 Å. The polaron is bound by 2.1 meV, and its mass is 0.78. With the band's anisotropy, the coupling adds to the polaron's mass, to first order, as α = 0.09 would in a round band. By direction and band, the masses run from about 0.50 to 12 or more, so one mass stands for them only roughly. Another valley at Γ, 0.09 eV further from the gap, is left out.", "Each band within 0.12 eV of an edge is calculated out to 0.4 Å⁻¹ from it, and interpolated smoothly between the calculated directions. The conductivity mass is from the carriers' mean squared speed in those bands, by Boltzmann's weights. Their kT is set to two fifths of the phonons' energy, so that a parabolic band's current would be carried at that energy.", "For the coupling and the range of masses, a band is taken as a parabola in each direction, which understates α and the polaron's mass where it flattens further out. Where it doesn't reach the phonons' energy, the parabola is fitted where it comes nearest to that, and is rough. In the coupling, a split-off band counts by its Boltzmann factor at 300 K, or is left out if it's over 0.04 eV away and flat in some direction. A polaron's mass is the conductivity mass times the factor that Feynman's whole solution gives for the ellipsoid that best fits its band.", "The lowest vibration at Γ, at 15 cm⁻¹, is too near zero to tell whether the crystal would distort.", "With so narrow a calculated gap, ε∞ and a light band's mass can be far off, and the polarons' values with them.", "Spin–orbit coupling more than halves the gap in r²SCAN+rVV10, so these values, which leave it out, may be far off.", "The remaining notes are on the crystal's structure and ground state.", "In r²SCAN+rVV10, a gap as narrow as this crystal's is often half the real one, or less."]}, "run_times": {"this_property": ["r²SCAN+rVV10 finite-difference Γ-point phonons with their ground state (12 atoms, 242 k-points): 5.5 min on 16 vCPUs (Intel Xeon).", "r²SCAN DFPT permittivity and Born charges with their ground state (12 atoms, 242 k-points, 648-point k-mesh for the density and further k-points of its own for the field's response): 74 s on 16 vCPUs (AMD EPYC).", "r²SCAN+rVV10 single point with band energies (12 atoms, 162 k-points, bands at 57 k-points): 24 s on 16 vCPUs (Intel Xeon).", "r²SCAN+rVV10 single point with band energies, 4 runs (12 atoms, 162 k-points): from 28 s (bands at 3 k-points) to 39 s (bands at 1 k-point) on 4 vCPUs (Intel Xeon), summing to 2.2 min.", "r²SCAN+rVV10 single point with band energies (12 atoms, 162 k-points, bands at 169 k-points): 79 s on 4 vCPUs (Intel Xeon).", "Together these used 2.1 vCPU-hours."]}}